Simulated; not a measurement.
{"formula": "Cu2InBr8", "space_group": "C2/m", "property": "band gap", "method": {"name": "HSE06, without phonons or spin–orbit coupling", "program": "The DFT code, with its own PAW data", "known_error": "We have no test on such magnets, and in our tests on 44 magnetic insulators of 3d metals HSE06 missed the measured gap by 0.7 eV on average."}, "notes": ["HSE06 can hold up moments and open a false gap in a compound of more than divalent copper that is really a metal.", "HSE06 with spin–orbit coupling isn't set up here for magnets.", "Spin–orbit coupling, which is left out, may change this gap.", "The remaining notes are on the crystal's structure and ground state.", "Without a U, r²SCAN+rVV10 can turn an insulating oxide or halide with moments into a metal.", "r²SCAN+rVV10 can give a metal moments that are too large, or that the real one lacks, and can choose the wrong order."], "structure": {"cell": {"a": 10.987, "b": 9.899, "c": 6.457, "beta": 107.02}, "sites": [["Cu", "4i", 0.1912, 0, 0.6486], ["In", "2a", 0, 0, 0], ["Br", "4i", 0.2353, 0, 0.319], ["Br", "4i", 0.4223, 0, 0.8176], ["Br", "8j", 0.0973, 0.1815, 0.792]], "relaxed_in": "r²SCAN+rVV10", "starting_structure": "a calculated one from the Alexandria database"}, "values": {"band_gap_eV": 0.42, "gap_type": null, "least_direct_gap_eV": null, "band_gap_with_spin_orbit_eV": null, "sizes_of_the_largest_moments_within_atomic_spheres_μB": {"Cu": 0.57, "Br": 0.12}}, "ground_state": {"method": "r²SCAN+rVV10", "program": "dft", "energy_above_hull_meV_per_atom": 119, "band_gap_eV": 0.0, "magnetic_order": "ferromagnetic"}, "notes_on_the_results": {"notes": ["By itself the majority spin has a gap of 1.46 eV, and the minority spin one of 0.42.", "The band edges were sought over the whole zone, but the least direct gap wasn't.", "HSE06's state is the lowest that the DFT code found in a search among other orbitals, spin states and valences, in the ground state's cell and magnetic order.", "It lies 9.0 meV per atom below the state that HSE06 reaches without a search, which has no gap.", "Atoms of Cu whose moments are alike in size in r²SCAN+rVV10, at about 0.27 μB, have from 0.01 to 0.57 μB in it.", "Its electrons have less symmetry than the structure, which wasn't relaxed in that state.", "A distortion would probably widen the gap.", "The search can miss a lower state, and doesn't try orders of the charges or orbitals that need a larger cell.", "The gap is from a k-mesh of 54 points, and changes by under 1% on one of 128.", "The remaining notes are on the crystal's structure and ground state.", "The ground state's Fermi level lies about 0.2 eV below a gap of about 0.7 eV, with 1 hole between them for every 11 atoms."]}, "run_times": {"this_property": ["HSE06 single point (11 atoms, 54 k-points, spin-polarised): 32 s on 16 vCPUs (Intel Xeon).", "HSE06 search for a lower state of the electrons (11 atoms, 54 k-points, spin-polarised): 7.0 min on 16 vCPUs (Intel Xeon).", "HSE06 single point with a search for the band edges (11 atoms, 54 k-points, spin-polarised): 31 s on 16 vCPUs (Intel Xeon).", "HSE06 single point with a search for the band edges, on a denser k-mesh (11 atoms, 128 k-points, spin-polarised): 1.7 min on 16 vCPUs (Intel Xeon).", "Together these used 2.6 vCPU-hours."]}}